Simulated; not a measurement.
{"material": "Zr2Sb", "space_group": "I4/mmm (139)", "method": "Plane-wave PAW DFT in our DFT code, on a perfect, fully ordered crystal, which may really be disordered, or stable only at another pressure or temperature. The main method, r²SCAN, relaxed it at 0 K within its space group, and searched its primitive cell for a lower electronic or magnetic state. Its Fermi surface is in r²SCAN, PBEsol, LAK (the meta-GGA of Lebeda, Aschebrock and Kümmel), HSE06 and r²SCAN with spin–orbit coupling, all from that structure and any moments, with no further search. Spin–orbit coupling is left out unless it's named. The interpolated bands were cut into sheets at a row of energies, for a thermal mean at 295 K, and Chambers's formula was summed over the electrons' semiclassical orbits on them, without magnetic breakdown. Except in any section on phonons, the scattering isn't calculated. Every state is assumed to have either the same mean free path λ or the same relaxation time, whose size then cancels from the weak-field Hall coefficient. In r²SCAN with spin–orbit coupling the sheets are the program's coarser ones, since the run with the usual ones failed. The Hall tensors for assumed scattering in r²SCAN with spin–orbit coupling, at 295 K, and any bands' parts of them, come instead from further runs, in which our own code summed the weak-field limit of Chambers's formula over the sheets' triangles, with no orbits. Those sheets were cut at the usual accuracy, though in r²SCAN with spin–orbit coupling without the program's optional refinement.", "definitions": "The Hall tensor R is that of E = (R B) × J, and is negative for electrons. Its mean is a third of its trace. The Hall density is 1/|eR|, from that mean, and counts the carriers only for a single round pocket. ρλ is the resistivity times an equal path, and its mean is that of the mean conductivity. The Hall mobility is the size of the mean R over the mean resistivity, so in an anisotropic metal it mixes directions. It's left out where the anisotropy is extreme, or puts it above the mobility for every choice of axes. The ballistic conductance is per area of the named plane. x lies along a, y in the plane of a and b, and z at right angles to both.", "tests": "Our tests, as shares of a Hall tensor's largest component (or of 0.5e-10 m³/C, if that is more), for assumed scattering: in the main method, finer meshes and sheets moved about 4,000 metals' tensors at 0 K by a median 0.3%, about one in 100 by over 10%, and the worst by 56%. Our own sum over the triangles stands in for the orbits where the usual sheets failed, where ρλ differs over tenfold between directions, or where the tensors at 0 and 295 K lie very far apart. In PBEsol, VASP with BoltzTraP2 repeated 131 cells of up to 8 atoms within a median 2.5% for equal paths and 5% for equal times, though a tenth were over about 20% off, and the worst 73%. The finer settings moved the mean transverse magnetoresistance at 100 T nm by a median 0.3% of itself and up to 20%, where it's over 0.001%. HSE06's k-mesh is twice as coarse as the others', and neither it nor the phonons' meshes were tested.", "lab_check": "Our Hall coefficients missed their lab check, which was fixed beforehand for equal paths. In 15 nonmagnetic compounds at room temperature, two of them silicides and none an aluminide, the main method's differed from the measured ones by a median 59%, with one sign wrong, and 5 of 14 elements' signs were wrong too. For equal times the compounds' differed by 57%, with no sign wrong. With the phonons' own scattering they differed by 39%, with no sign wrong, in the 14 that gave a value. Most of the measurements are of films or were read off figures, and three doubtful ones were left out. Other studies of three of our worst misses, which we looked for only afterwards, differ from those used by up to tenfold and lie nearer to ours, so these figures may overstate our errors up to twofold.", "series": ["The Sb–Zr system: Hall coefficients"], "doubts": ["Some of these results are doubtful; see the notes after them."], "with_the_phonons'_scattering": "Its phonons weren't calculated, so its stability is unchecked too.", "Hall_coefficient_at_295_K_for_assumed_scattering_1e-10_m3_C": {"r²SCAN": {"equal_mean_free_paths": {"field along a": 4.23, "field along c": 0.591, "mean": 3.02}, "equal_relaxation_times": {"field along a": 8.46, "field along c": 0.474, "mean": 5.8}}, "PBEsol": {"equal_mean_free_paths": {"field along a": 3.86, "field along c": 0.207, "mean": 2.64}, "equal_relaxation_times": {"field along a": 7.64, "field along c": 0.429, "mean": 5.24}}, "LAK": {"equal_mean_free_paths": {"field along a": 4.12, "field along c": 0.657, "mean": 2.96}, "equal_relaxation_times": {"field along a": 8.81, "field along c": 0.421, "mean": 6.02}}, "HSE06": {"equal_mean_free_paths": {"field along a": 4.76, "field along c": 1.23, "mean": 3.58}, "equal_relaxation_times": {"field along a": 9.65, "field along c": 0.688, "mean": 6.66}}, "r²SCAN with spin–orbit coupling": {"equal_mean_free_paths": {"field along a": 4.6, "field along c": 0.471, "mean": 3.23}, "equal_relaxation_times": {"field along a": 8.56, "field along c": 0.44, "mean": 5.85}}}, "its_mean_for_equal_paths": {"sign": "All 5 methods with a value have it positive, though they share that assumption.", "range_across_methods_1e-10_m3_C": 0.94, "as_percent_of_their_mean_size": 30.0}, "from_that_mean": {"r²SCAN": {"sign": "as of holes", "Hall_density_1e22_per_cm3": 2.07, "Hall_density_per_atom": 0.47, "Hall_mobility_for_each_nm_of_path_cm2_V_s": 1.76}, "PBEsol": {"sign": "as of holes", "Hall_density_1e22_per_cm3": 2.36, "Hall_density_per_atom": 0.536, "Hall_mobility_for_each_nm_of_path_cm2_V_s": 1.7}, "LAK": {"sign": "as of holes", "Hall_density_1e22_per_cm3": 2.11, "Hall_density_per_atom": 0.478, "Hall_mobility_for_each_nm_of_path_cm2_V_s": 1.7}, "HSE06": {"sign": "as of holes", "Hall_density_1e22_per_cm3": 1.74, "Hall_density_per_atom": 0.396, "Hall_mobility_for_each_nm_of_path_cm2_V_s": 2.01}, "r²SCAN with spin–orbit coupling": {"sign": "as of holes", "Hall_density_1e22_per_cm3": 1.94, "Hall_density_per_atom": 0.439, "Hall_mobility_for_each_nm_of_path_cm2_V_s": 1.85}}, "by_band_in_r²SCAN_for_equal_paths": {"about": "The bands near the Fermi level, upwards in energy, but for those with next to no part. Two that a screw axis sticks together on a face of the zone count as one.", "bands": [{"percent_of_the_conductivity": 15.8, "part_of_the_mean_Hall_coefficient_1e-10_m3_C": 2.26}, {"percent_of_the_conductivity": 40.5, "part_of_the_mean_Hall_coefficient_1e-10_m3_C": 3.75}, {"percent_of_the_conductivity": 39.0, "part_of_the_mean_Hall_coefficient_1e-10_m3_C": -2.06}, {"percent_of_the_conductivity": 4.6, "part_of_the_mean_Hall_coefficient_1e-10_m3_C": -0.948}]}, "magnetoresistance": {"about": "The rise of the resistivity in a field, in % and to no finer than 0.001, for equal paths. It depends only on the field times the path. A mean is over fields and currents along x, y and z. These values have no lab check.", "transverse_mean": {"r²SCAN": {"100 T nm": 2.3, "1000 T nm": 60.0}, "PBEsol": {"100 T nm": 2.4, "1000 T nm": 66.0}, "LAK": {"100 T nm": 2.2, "1000 T nm": 59.0}, "HSE06": {"100 T nm": 2.3, "1000 T nm": 59.0}, "r²SCAN with spin–orbit coupling": {"100 T nm": 2.1, "1000 T nm": 59.0}}, "longitudinal_mean": {"r²SCAN": {"100 T nm": 1.1, "1000 T nm": 20.0}, "PBEsol": {"100 T nm": 1.3, "1000 T nm": 22.0}, "LAK": {"100 T nm": 1.0, "1000 T nm": 19.0}, "HSE06": {"100 T nm": 0.96, "1000 T nm": 20.0}, "r²SCAN with spin–orbit coupling": {"100 T nm": 0.98, "1000 T nm": 19.0}}, "in_r²SCAN_at_100_T_nm": {"field along x": {"current along x": 0.9, "current along y": 1.3, "current along z": 3.5}, "field along y": {"current along x": 1.3, "current along y": 0.9, "current along z": 3.5}, "field along z": {"current along x": 2.0, "current along y": 2.0, "current along z": 1.4}}}, "Fermi_surface": {"r²SCAN": {"rho_lambda_1e-16_ohm_m2": {"along a": 14.0, "along c": 30.7, "mean": 17.1}, "mean_speed_1e5_m_s": 4.69, "ballistic_conductance_1e15_S_m2": {"(001)": 0.271, "(100)": 0.511, "(110)": 0.461, "(101)": 0.502, "(111)": 0.459}}, "PBEsol": {"rho_lambda_1e-16_ohm_m2": {"along a": 13.1, "along c": 24.7, "mean": 15.5}, "mean_speed_1e5_m_s": 4.1, "ballistic_conductance_1e15_S_m2": {"(001)": 0.33, "(100)": 0.549, "(110)": 0.504, "(101)": 0.541, "(111)": 0.502}}, "LAK": {"rho_lambda_1e-16_ohm_m2": {"along a": 14.1, "along c": 32.6, "mean": 17.4}, "mean_speed_1e5_m_s": 4.89, "ballistic_conductance_1e15_S_m2": {"(001)": 0.257, "(100)": 0.506, "(110)": 0.452, "(101)": 0.497, "(111)": 0.449}}, "HSE06": {"rho_lambda_1e-16_ohm_m2": {"along a": 14.4, "along c": 33.7, "mean": 17.8}, "mean_speed_1e5_m_s": 5.58, "ballistic_conductance_1e15_S_m2": {"(001)": 0.247, "(100)": 0.496, "(110)": 0.44, "(101)": 0.487, "(111)": 0.437}}, "r²SCAN with spin–orbit coupling": {"rho_lambda_1e-16_ohm_m2": {"along a": 14.3, "along c": 31.4, "mean": 17.4}, "mean_speed_1e5_m_s": 4.63, "ballistic_conductance_1e15_S_m2": {"(001)": 0.263, "(100)": 0.5, "(110)": 0.452, "(101)": 0.492, "(111)": 0.449}}}, "at_0_K": {"Hall_coefficient_1e-10_m3_C": {"r²SCAN": {"equal_mean_free_paths": {"field along a": 3.16, "field along c": 0.404, "mean": 2.24}, "equal_relaxation_times": {"field along a": 8.38, "field along c": 0.549, "mean": 5.77}}}, "largest_change_of_a_component_with_finer_meshes_and_sheets_in_r²SCAN": {"equal_mean_free_paths": {"1e-10_m3_C": 0.003, "percent_of_the_largest_component": 0.1}, "equal_relaxation_times": {"1e-10_m3_C": 0.019, "percent_of_the_largest_component": 0.2}}}, "copper_calculated_likewise": {"Hall_coefficient_at_295_K_1e-10_m3_C": {"with_the_phonons'_scattering": {"r²SCAN": -0.399, "PBEsol": -0.389, "RPBE": -0.477}, "equal_mean_free_paths": {"r²SCAN": -0.357, "PBEsol": -0.358, "LAK": -0.35, "HSE06": -0.375}, "equal_relaxation_times": {"r²SCAN": -0.452, "PBEsol": -0.453, "LAK": -0.444, "HSE06": -0.472}}, "transverse_magnetoresistance_at_100_T_nm_percent": {"r²SCAN": 0.027, "PBEsol": 0.027, "LAK": 0.027, "HSE06": 0.028}}, "structure_in_r²SCAN": {"conventional_cell": {"lengths_A": [4.1326, 4.1326, 15.9402], "angles_deg": [90.0, 90.0, 90.0]}, "primitive_vectors_A": [[-2.0663, 2.0663, 7.9701], [2.0663, -2.0663, 7.9701], [2.0663, 2.0663, -7.9701]], "fractional_sites": [["Zr", 0.5, 0.0, 0.5], ["Zr", 0.0, 0.5, 0.5], ["Zr", 0.1772, 0.1772, 0.0], ["Zr", 0.8228, 0.8228, 0.0], ["Sb", 0.3614, 0.3614, 0.0], ["Sb", 0.6386, 0.6386, 0.0]]}, "notes_on_the_results": {"doubts": ["In HSE06 the program warned of a possible lower state, with a gap or unpaired spins, though true metals can get that warning too. None was searched for.", "In r²SCAN its ρλ differs 2.2-fold between directions, so a polycrystal's Hall coefficient can lie far from this mean."]}, "run_times": ["r²SCAN relaxation of the crystal, with a search for lower electronic states, in our DFT code (6 atoms): 712 s on 32 vCPUs (AMD EPYC 9755).", "r²SCAN Fermi sheets at 295 K, with their orbits in a magnetic field, in our DFT code (6 atoms): 333 s on 16 vCPUs (Intel Xeon).", "r²SCAN Fermi sheets at 0 K, with their orbits in a magnetic field, in our DFT code, 2 runs (6 atoms): 29 to 60 s each on 16 vCPUs (AMD EPYC).", "PBEsol Fermi sheets at 295 K, with their orbits in a magnetic field, in our DFT code (6 atoms): 204 s on 16 vCPUs (Intel Xeon).", "LAK Fermi sheets at 295 K, with their orbits in a magnetic field, in our DFT code (6 atoms): 543 s on 16 vCPUs (Intel Xeon).", "HSE06 Fermi sheets at 295 K, with their orbits in a magnetic field, in our DFT code (6 atoms): 538 s on 16 vCPUs (Intel Xeon).", "r²SCAN with spin–orbit coupling Fermi sheets at 295 K, with their orbits in a magnetic field, in our DFT code, in which at least one calculation stopped for want of memory: 128 s on 16 vCPUs (AMD EPYC).", "r²SCAN with spin–orbit coupling Fermi sheets at 295 K, with their orbits in a magnetic field, in our DFT code (6 atoms): 275 s on 16 vCPUs (Intel Xeon).", "r²SCAN with spin–orbit coupling Fermi sheets at 295 K, for the sum over their triangles, in our DFT code (6 atoms): 162 s on 16 vCPUs (Intel Xeon)."]}